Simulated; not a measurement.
{"formula": "MgMoO4·H2O", "space_group": "P-1", "property": "point defect", "of": {"defect": "Mn on Mg's site"}, "method": {"name": "HSE06 supercell at one k-point, with the atoms held where r²SCAN left them after a search in PBEsol, and corrected for its size", "program": "VASP 6.6.1, with our DFT code for the band gap and the permittivities, and pydefect 0.10.1 for the correction", "known_error": "Twelve levels of V to Ni in five semiconductors, none an oxide or halide, lay 0.2 eV too near the valence band on average and up to 0.75."}, "notes": ["Charges from +3 to −1 were calculated, in a supercell of 90 atoms whose images lie 9.8 Å apart. There, at one mean-value k-point, away from Γ, VASP relaxed 29 defect structures with PBEsol, and then, with r²SCAN, the best at each charge that the defect held. A relaxation stops, often at its first step in the second functional, once it is predicted to gain under 4 meV more in the first or 8 meV in the second, and that gain is counted. One that runs out of steps may have up to 50 meV left. The size correction (after Kumagai and Oba) uses a static permittivity of 5.4 to 7.4 by axis.", "VASP then ran HSE06 on four of the defect's structures and on the perfect cell, with the atoms held. Those are the states that were stable in r²SCAN or might become so, with any other spin that lay lowest in PBEsol but that neither of the two could hold, and the hybrid hasn't tested any other charge. The valence-band top is the perfect cell's highest level, moved by r²SCAN's step from its k-point to the true top, and the gap of 5.7 eV is HSE06's by our DFT code.", "The remaining notes are on the crystal's structure and ground state.", "In a wide-gap oxide of Ti, V, Nb, Ta, Mo or W, the gap in r²SCAN is typically 0 to 15% below the measured edge of absorption, by our tests."], "caution": "Some of these results are doubtful; see the notes after them.", "structure": {"cell": {"a": 5.656, "b": 5.832, "c": 6.889, "alpha": 100.8, "beta": 95.12, "gamma": 106.34}, "sites": [["Mg", "2i", 0.1405, 0.2092, 0.1937], ["Mo", "2i", 0.2449, 0.3787, 0.7489], ["O", "2i", 0.1202, 0.1386, 0.8758], ["O", "2i", 0.1428, 0.2687, 0.4944], ["O", "2i", 0.1425, 0.6342, 0.8303], ["O", "2i", 0.4085, 0.0295, 0.2173], ["O", "2i", 0.4243, 0.5292, 0.2066], ["H", "2i", 0.3691, 0.8525, 0.1895], ["H", "2i", 0.424, 0.9057, 0.8126]], "relaxed_in": "r²SCAN", "starting_structure": "a measured one from the Crystallography Open Database"}, "values": {"stable_charges": null, "transition_levels": null}, "ground_state": {"method": "r²SCAN", "program": "our DFT code", "energy_above_hull_meV_per_atom": 0, "magnetic_order": "none"}, "notes_on_the_results": {"notes": ["Its levels in HSE06 aren't settled, since not every run finished soundly.", "Counting from the valence-band top, the study from r²SCAN's energies, in the same gap, has (+2/+1) at 1.74 eV; (+1/0) at 2.61 eV.", "These further numbers aren't settled. By HSE06's own states, at +2, +1 and 0, (+2/+1) lies 1.06 eV above the valence-band top, and (+1/0) lies 2.32 eV above the valence-band top."]}, "run_times": {"this_property": ["Our DFT code, r²SCAN single point (18 atoms, 48 k-points): 9 s on 4 vCPUs (AMD EPYC).", "Our DFT code, HSE06 single point with band energies (18 atoms, 30 k-points, bands at 4 k-points): 66 s on 16 vCPUs (AMD EPYC).", "Our DFT code, r²SCAN single point with band energies (18 atoms, 100 k-points, bands at 4 k-points): 9 s on 16 vCPUs (AMD EPYC).", "Our DFT code, r²SCAN DFPT Γ-point phonons, permittivity and Born charges with their ground state (18 atoms, 48 k-points, further k-points of its own for the field's response): 34 s on 16 vCPUs (AMD EPYC).", "pydefect, finite-size charge corrections, 32 runs: 2 to 3 s each on 4 vCPUs, summing to 72 s.", "Its runs, timed or not, include those on the perfect crystal, and the semilocal search for the defect's structures."]}}